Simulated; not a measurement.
{"formula": "Mg4AgZn2", "space_group": "R-3m", "property": "orbital make-up of the electronic states", "method": {"name": "r²SCAN, with Löwdin's projections of the states", "program": "our DFT code", "known_error": "In our tests on 61 crystals, our DFT code and VASP agreed within 0.05 eV on a centre and 1 point on a share nine times in ten, but another choice of orbitals often changes a share by 10 to 60% of itself, and typically moves a centre by 0.1 eV, or by 0.3 for an early metal's d and 0.7 for a metal's p."}, "notes": ["Our DFT code projects the states on free atoms' orbitals, made orthogonal by Löwdin's method, and our own script averages over energy, so counts and shares are approximate.", "A shell's centre is the mean energy of the middle 80% of its filled states, over all its element's atoms, and its marks are the means around their 10% and 90% points. Its count includes its share of the bonds, so a formally empty shell has one too.", "In our tests against measurement (in arXiv:1505.05245 and arXiv:2007.11150), r²SCAN put the d states of Zn and Cd 1.6 to 3.2 eV too high.", "Energies are from the Fermi level, and states are counted down to −12 eV, or −17 for Zn 3d. A shell may have gaps between its marks, so its centre is a mean and needn't be a level. Weight in a distant band can pull a mark far out, and the centre too.", "Densities of states are of both spins, and are converged to about 5%, except beside narrow peaks and in dips. Those at the Fermi level are averaged over about 0.1 eV, so beside a steep edge they take in its tail."], "caution": "Some of these results are doubtful; see the notes after them.", "values": {"filled_shells": {"Ag 4d": {"electrons_per_atom": 9.9, "centre_eV": -5.55, "lower_mark_eV": -6.0, "upper_mark_eV": -4.9}, "Zn 3d": {"electrons_per_atom": 10.0, "centre_eV": -7.67, "lower_mark_eV": -7.7, "upper_mark_eV": -7.6}}, "states_at_the_fermi_level_per_eV_per_atom": 0.31, "mean_states_per_eV_per_atom_in_ranges_from_the_fermi_level": {"−1.5 to 0 eV": 0.33, "−0.3 to 0 eV": 0.31, "0 to 0.3 eV": 0.32, "0 to 1.5 eV": 0.3}, "shares_at_the_fermi_level_percent": {"Ag 4d": 2, "the rest": 98}, "states_at_the_fermi_level_per_eV_per_atom_of_its_element": {"Ag 4d": 0.034, "Zn 3d": 0.003}}, "structure": {"cell": {"a": 4.603, "c": 22.208}, "sites": [["Mg", "6c", 0, 0, 0.1281], ["Mg", "6c", 0, 0, 0.3792], ["Ag", "3a", 0, 0, 0], ["Zn", "6c", 0, 0, 0.2523]], "relaxed_in": "r²SCAN", "starting_structure": "a calculated one from the Alexandria database"}, "ground_state": {"method": "r²SCAN", "program": "our DFT code", "energy_above_hull_meV_per_atom": 75, "magnetic_order": "none"}, "notes_on_the_results": {"notes": ["Within 1.5 eV of the Fermi level the density of states, per eV and atom and averaged over about 0.1 eV, is highest (0.39) at −1.20 eV. Within 1.5 eV of the Fermi level it is lowest (0.26) at +0.75 eV.", "The rest of the states lies in shells that aren't named, such as most elements' outer s, or in no orbital, as between the atoms. At the Fermi level it is so large that the named shells are a poor description. Most metals' empty p shells aren't projected on, so their neighbours' counts and shares take in part of that weight."]}, "run_times": {"this_property": ["Our DFT code, r²SCAN single point with density of states (7 atoms, 9×9×9 k-mesh, 17×17×17 k-mesh for the density of states): 16 s on 16 vCPUs (AMD EPYC)."]}}